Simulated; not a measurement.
{"formula": "Mo6FeNi3N2", "space_group": "P2_1", "property": "orbital make-up of the electronic states", "method": {"name": "r²SCAN, with Löwdin's projections of the states", "program": "our DFT code", "known_error": "In our tests on 61 crystals, our DFT code and VASP agreed within 0.05 eV on a centre and 1 point on a share nine times in ten, but another choice of orbitals often changes a share by 10 to 60% of itself, and typically moves a centre by 0.1 eV, or by 0.3 for an early metal's d and 0.7 for a metal's p."}, "notes": ["Our DFT code projects the states on free atoms' orbitals, made orthogonal by Löwdin's method, and our own script averages over energy, so counts and shares are approximate.", "A shell's centre is the mean energy of the middle 80% of its filled states, over all its element's atoms, and its marks are the means around their 10% and 90% points. Its count includes its share of the bonds, so a formally empty shell has one too.", "What a shell has below the lowest energy that is counted, as in the 2s bands of N, O and F, is left out, so its count can be short.", "Energies are from the Fermi level, and states are counted down to −12 eV. A shell may have gaps between its marks, so its centre is a mean and needn't be a level. Weight in a distant band can pull a mark far out, and the centre too.", "Densities of states are of both spins, and are converged to about 5%, except beside narrow peaks and in dips. Those at the Fermi level are averaged over about 0.1 eV, so beside a steep edge they take in its tail.", "The rest of the states lies in shells that aren't named, such as most elements' outer s, or in no orbital, as between the atoms. Most metals' empty p shells aren't projected on, so their neighbours' counts and shares take in part of that weight.", "The remaining notes are on the crystal's structure and ground state.", "r²SCAN can give a metal moments that are too large, or that the real one lacks, and can choose the wrong order."], "values": {"filled_shells": {"Mo 4d": {"electrons_per_atom": 5.1, "centre_eV": -3.03, "lower_mark_eV": -6.4, "upper_mark_eV": -0.7}, "Fe 3d": {"electrons_per_atom": 6.6, "centre_eV": -2.99, "lower_mark_eV": -4.5, "upper_mark_eV": -0.7}, "Ni 3d": {"electrons_per_atom": 8.8, "centre_eV": -2.04, "lower_mark_eV": -3.6, "upper_mark_eV": -0.7}, "N 2p": {"electrons_per_atom": 4.0, "centre_eV": -6.58, "lower_mark_eV": -8.1, "upper_mark_eV": -3.3}}, "states_at_the_fermi_level_per_eV_per_atom": 0.59, "mean_states_per_eV_per_atom_in_ranges_from_the_fermi_level": {"−1.5 to 0 eV": 1.06, "−0.3 to 0 eV": 0.69, "0 to 0.3 eV": 0.54, "0 to 1.5 eV": 0.7}, "shares_at_the_fermi_level_percent": {"Mo 4d": 49, "Ni 3d": 28, "Fe 3d": 13, "N 2p": 3, "the rest": 7}, "states_at_the_fermi_level_per_eV_per_atom_of_its_element": {"Mo 4d": 0.57, "Fe 3d": 0.9, "Ni 3d": 0.67, "N 2p": 0.11}}, "structure": {"cell": {"a": 6.634, "b": 6.629, "c": 6.651, "beta": 89.99}, "sites": [["Mo", "2a", 0.0408, 0, 0.4464], ["Mo", "2a", 0.1252, 0.6672, 0.1992], ["Mo", "2a", 0.1991, 0.4141, 0.8796], ["Mo", "2a", 0.2999, 0.3209, 0.3774], ["Mo", "2a", 0.3702, 0.0664, 0.707], ["Mo", "2a", 0.4498, 0.7447, 0.9545], ["Fe", "2a", 0.3234, 0.6906, 0.5707], ["Ni", "2a", 0.0647, 0.8034, 0.815], ["Ni", "2a", 0.1817, 0.0504, 0.0681], ["Ni", "2a", 0.4321, 0.9355, 0.3171], ["N", "2a", 0.1245, 0.2435, 0.6265], ["N", "2a", 0.3755, 0.4919, 0.1256]], "relaxed_in": "r²SCAN", "starting_structure": "a calculated one from the Materials Project"}, "ground_state": {"method": "r²SCAN", "program": "our DFT code", "energy_above_hull_meV_per_atom": 20, "magnetic_order": "ferromagnetic"}, "notes_on_the_results": {"notes": ["Within 1.5 eV of the Fermi level the density of states, per eV and atom and averaged over about 0.1 eV, is highest (1.34) at −1.20 eV. Within 1.5 eV of the Fermi level it is lowest (0.52) at +0.15 eV."]}, "run_times": {"this_property": ["Our DFT code, r²SCAN single point with density of states (24 atoms, 6×6×6 k-mesh, 10×10×10 k-mesh for the density of states, spin-polarised): 17 min on 16 vCPUs (AMD EPYC)."]}}